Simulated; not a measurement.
{"formula": "CuTe2", "space_group": "Pa-3", "property": "surface energy and work function", "of": {"face": "(1 1 0)", "termination": "half a plane of Te, with CuTe at 1.13 Å, Te at 2.31 Å and CuTe at 3.48 Å beneath it as cut"}, "method": {"name": "r²SCAN on a slab", "program": "dft", "known_error": "In our r²SCAN tests, work functions were 0.2 eV too low on average and up to 0.7 (37 faces of 16 crystals), and five elements' mean surface energies within 21% of measurement; compounds' are untested."}, "notes": ["The surface stress is rough: in our test on one face of a metal, it went from 0.8 to 1.9 N/m with the mesh and the thickness.", "The cut leaves half of one plane on each side, and a face that ends in a whole plane can have very different values.", "The cut breaks 12.8 Cu–Te (2.76 Å) bonds per nm², for the two new faces together.", "The slab is bare and stoichiometric. A learned potential (PET-OMat) chose its cut and starting positions, from which r²SCAN relaxed it. A reconstruction may have been missed, and no other thickness was tried.", "The values leave out spin–orbit coupling.", "The remaining notes are on the crystal's structure and ground state.", "A real form can lie above another if it is made at high pressure or temperature. DFT can also misrank two forms, as r²SCAN puts rutile above anatase, and hcp Co above bcc."], "caution": "Some of these results are doubtful; see the notes after them.", "structure": {"cell": {"a": 6.638}, "sites": [["Cu", "4a", 0, 0, 0], ["Te", "8c", 0.3792, 0.3792, 0.3792]], "relaxed_in": "r²SCAN", "starting_structure": "a calculated one from the Materials Project", "slab": {"atoms": 36, "thickness_A": 14.1, "surface_cell": {"a": 6.64, "b": 9.39, "gamma": 90.0}}}, "values": {"surface_energy_J_per_m2": 0.28, "work_function_eV": 5.01, "tensile_surface_stress_averaged_over_directions_N_per_m": 0.8, "outer_atoms_move_out_from_slab_middle_A": {"Te": 0.03}}, "ground_state": {"method": "r²SCAN", "program": "dft", "energy_above_hull_meV_per_atom": 56, "magnetic_order": "none"}, "notes_on_the_results": {"notes": ["The atoms of so soft a crystal can stay where the learned potential left them, with forces under the limit, so the outer atoms' moves are unsure.", "Another cut of this face gives 0.32 J/m², as the mean of its two sides.", "Another cut of this face, which the learned potential puts about as low or lower, wasn't calculated to the end or failed a check.", "The remaining notes are on the crystal's structure and ground state.", "Another structure of this formula, one built by analogy with a form of AuTe₂, in space group P2/c, lies 20 meV per atom below the crystal."]}, "run_times": {"this_property": ["The learned potential PET-OMat, first guess at the structure, which DFT may not use (12 atoms): 9 s on 4 vCPUs (AMD EPYC).", "The learned potential PET-OMat, screening and relaxations of candidate slabs, 3 runs (at most 112 atoms): from 57 s (1 face) to 4.5 min (8 faces) on 16 vCPUs, summing to 7.5 min.", "r²SCAN relaxation in a fixed cell, 8 runs (cell with vacuum): from 65 s (24 atoms, 36 k-points, 5 steps) to 8.4 min (72 atoms, 12 k-points, 15 steps) on 16 vCPUs (AMD EPYC), summing to 26 min.", "r²SCAN single point, 12 runs: from 21 s (12 atoms, 810 k-points) to 3.1 min (72 atoms, 27 k-points, cell with vacuum) on 16 vCPUs (AMD EPYC), summing to 19 min.", "Together these used 14 vCPU-hours.", "These runs were for 8 cuts of its faces together."]}}